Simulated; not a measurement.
{"formula": "KIr2As2", "space_group": "I4/mmm", "property": "Mössbauer parameters", "of": {"nucleus": "193Ir"}, "method": {"name": "r²SCAN", "program": "dft", "known_error": "These runs use's own PAW data, which differ from the ground state's."}, "notes": ["Spin–orbit coupling is left out, which can move the gradients at and beside Ir. In our tests it moved some heavy elements' by next to nothing, and Bi's in Bi₂Se₃ by over half."], "structure": {"cell": {"a": 4.023, "c": 13.381}, "sites": [["K", "2a", 0, 0, 0], ["Ir", "4d", 0, 0.5, 0.25], ["As", "4e", 0, 0, 0.3536]], "relaxed_in": "r²SCAN", "starting_structure": "a calculated one from the Materials Project"}, "values": {"sites": {"Ir": {"isomer_shift_mm_per_s": -0.75, "quadrupole_splitting_mm_per_s": 1.84, "Vzz_1e21_V_per_m2": 11.9, "asymmetry": 0, "Vzz_axis": "along c"}}}, "ground_state": {"method": "r²SCAN", "program": "dft", "energy_above_hull_meV_per_atom": 0, "magnetic_order": "none"}, "notes_on_the_results": {"notes": ["The parameters are for atoms at rest. Velocities are for the γ ray of 73 keV. The splitting has the sign of eQVzz, for the ground level's tabulated quadrupole moment Q of +751 mb (Stone, IAEA, INDC(NDS)-0833, 2021).", "By Löwdin's projections in the DFT code, Ir's d orbitals hold 8.10 electrons, and dxy + dx²−y² − (dxz + dyz)/2 − dz² is −0.21, with z along the axis of Vzz. These counts move charge from anions to cations, so they compare only between sites with like neighbours, and to about 0.03 electron. A positive imbalance makes Vzz more positive, but uneven p orbitals, which aren't counted, often outweigh it.", "The isomer shift is against Ir metal, from the density at the nucleus by a straight line that is fitted to the measured shifts of 7 sites. So few sites make the known error itself unsure, and five of them are complex ions, which we calculated in salts of our own choice."]}, "run_times": {"this_property": ["r²SCAN single point with electric field gradients (5 atoms, 3,888 k-points): 1.7 min on 4 vCPUs (Intel Xeon).", "r²SCAN single point with electric field gradients on a coarser k-mesh as a check (5 atoms, 1,728 k-points): 22 s on 4 vCPUs (Intel Xeon).", "r²SCAN single point (5 atoms, 800 k-points): 17 s on 4 vCPUs (Intel Xeon).", "Together these used 9.3 vCPU-minutes."]}}